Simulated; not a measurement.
{"formula": "TlHgBr3", "space_group": "P2_1/m", "property": "Bader charges", "method": {"name": "r²SCAN+rVV10, with Bader's analysis of the density", "program": "our DFT code", "known_error": "In our tests on over 100 crystals, our DFT code's and VASP's mean charges of an element differed by 0.01 e in the median, and by about 0.3 e at most, in perchlorates, where our DFT code's match a calculation with all the electrons."}, "notes": ["Sites are numbered by element in the order of the structure's list, and are given only where an element's atoms differ by 0.05 e or more.", "A Bader charge is not an oxidation state: in a salt it's usually smaller, and in an alloy it also counts how the atoms share the space.", "Our own script averages the atoms' charges, and gives any maximum of the density on a bond between two like atoms of a non-metal or metalloid to those atoms.", "The values leave out spin–orbit coupling.", "The remaining notes are on the crystal's structure and ground state.", "Without spin–orbit coupling, the gap in r²SCAN+rVV10 of a halide of Tl or Pb is typically about 10% too narrow."], "caution": "The crystal's structure or ground state is in some doubt; see the notes after the results.", "values": {"mean_charges_e": {"Tl": 0.71, "Hg": 0.72, "Br": -0.48}, "charges_of_unlike_sites_e": {"Br1": -0.43, "Br2": -0.43, "Br3": -0.57}, "mean_basin_volumes_Å3": {"Tl": 32.0, "Hg": 23.0, "Br": 35.8}}, "structure": {"cell": {"a": 8.461, "b": 4.592, "c": 8.618, "beta": 100.97}, "sites": [["Tl", "2e", 0.2286, 0.25, 0.329], ["Hg", "2e", 0.346, 0.25, 0.8083], ["Br", "2e", 0.0496, 0.25, 0.8077], ["Br", "2e", 0.6486, 0.25, 0.908], ["Br", "2e", 0.6435, 0.25, 0.4002]], "relaxed_in": "r²SCAN+rVV10", "starting_structure": "a calculated one from the Alexandria database"}, "ground_state": {"method": "r²SCAN+rVV10", "program": "our DFT code", "energy_above_hull_meV_per_atom": 24, "magnetic_order": "none"}, "notes_on_the_results": {"notes": ["The remaining notes are on the crystal's structure and ground state.", "The crystal lies 24 meV per atom above another structure of this formula, one built by analogy with a form of TlCdBr₃, in space group Pnma."]}, "run_times": {"this_property": ["Our DFT code, r²SCAN+rVV10 single point with Bader charges (10 atoms, 120 k-points): 9 s on 16 vCPUs (Intel Xeon)."]}}